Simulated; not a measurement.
{"formula": "Ba8Ir2Au", "space_group": "C2/m", "property": "plasma frequency and Fermi velocity", "method": {"name": "r²SCAN", "program": "The DFT code and BoltzTraP2 26.3.1", "known_error": "In our tests on 28 metals, its plasma frequencies missed the measured ones by 13% in the median and were mostly too high, most of all in the magnets Fe and FeSn, at 1.7 and 2.6 times the measured."}, "notes": ["BoltzTraP2 interpolated the bands from 306 irreducible k-points. The sums over the Fermi surface are at 300 K, without spin–orbit coupling. The plasma frequency is Drude's, unscreened. All electrons are taken to have one mean free path λ, which isn't calculated. Correlations that make electrons heavier are left out."], "structure": {"cell": {"a": 14.46, "b": 11.078, "c": 6.624, "beta": 91.88}, "sites": [["Ba", "4i", 0.184, 0, 0.7371], ["Ba", "4i", 0.3992, 0, 0.2521], ["Ba", "8j", 0.1103, 0.2333, 0.2385], ["Ir", "4i", 0.3834, 0, 0.7541], ["Au", "2a", 0, 0, 0]], "relaxed_in": "r²SCAN", "starting_structure": "a calculated one from the Alexandria database"}, "values": {"plasma_frequency_eV": 1.81, "rms_fermi_velocity_1e5_m_per_s": 3.0, "resistivity_times_mean_free_path_1e-16_ohm_m2": 48.0, "lowest_plasma_frequency_eV": 1.57, "highest_plasma_frequency_eV": 1.96, "resistivity_times_mean_free_path_along_best_axis_1e-16_ohm_m2": 42.9, "resistivity_times_mean_free_path_along_worst_axis_1e-16_ohm_m2": 57.8}, "ground_state": {"method": "r²SCAN", "program": "dft", "energy_above_hull_meV_per_atom": 67, "magnetic_order": "none"}, "notes_on_the_results": {"notes": ["The plasma frequency is 1.96 eV at 23° from the normal to the ab plane, 1.86 along [10−1] and 1.57 along b, with a root mean square of 1.81. On their own k-mesh, these sums have 0.67 states per eV and atom at the Fermi level.", "The resistivity times λ is 42.9 × 10⁻¹⁶ Ω m² at 16° from the normal to the ab plane, 45.7 at 16° from a and 57.8 along b, with a harmonic mean of 48.0."]}, "run_times": {"this_property": ["r²SCAN single point with band energies, 5 runs (11 atoms, 90 k-points): from 18 s (bands at 44 k-points) to 50 s (bands at 320 k-points) on 16 vCPUs, summing to 3.0 min.", "BoltzTraP2, band interpolation and Boltzmann transport, 3 runs (11 atoms): from 2 s (5 bands, 44 irreducible k-points) to 3 s (6 bands, 306 irreducible k-points) on 4 vCPUs (AMD EPYC), summing to 7 s.", "Together these used 49 vCPU-minutes."]}}